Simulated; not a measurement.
{"formula": "Ca5Al2Sn5", "space_group": "C2/m", "property": "electric field gradients and quadrupole couplings", "method": {"name": "r²SCAN", "program": "dft", "known_error": "In our tests on 74 crystals, 83 quadrupole couplings of various elements lay typically 10% from the measured ones, and within 25% four times in five, though small ones can be far off."}, "notes": ["The gradients are for atoms at rest. Vzz is the tensor's principal value of largest size. A coupling is the size of eQVzz/h, for the isotope's tabulated quadrupole moment Q (Stone, IAEA, INDC(NDS)-0833, 2021). A site's number counts its element's sites in the structure's order.", "Spin–orbit coupling is left out, which can move the gradients at and beside Sn. In our tests it moved some heavy elements' by next to nothing, and Bi's in Bi₂Se₃ by over half."], "caution": "The crystal's structure or ground state is in some doubt; see the notes after the results.", "values": {"sites": {"Ca1": {"Vzz_1e21_V_per_m2": 0.85, "asymmetry": 0.26, "isotope": "43Ca", "quadrupole_coupling_size_MHz": 0.836, "highest_NQR_line_MHz": 0.178}, "Ca2": {"Vzz_1e21_V_per_m2": -0.74, "asymmetry": 0.77, "isotope": "43Ca", "quadrupole_coupling_size_MHz": 0.729, "highest_NQR_line_MHz": 0.146}, "Ca3": {"Vzz_1e21_V_per_m2": 1.11, "asymmetry": 0.35, "isotope": "43Ca", "quadrupole_coupling_size_MHz": 1.09, "highest_NQR_line_MHz": 0.231}, "Al": {"Vzz_1e21_V_per_m2": 2.3, "asymmetry": 0.48, "Vzz_axis": "at 85° to its shortest bond (to Sn)", "isotope": "27Al", "quadrupole_coupling_size_MHz": 8.16, "highest_NQR_line_MHz": 2.35}, "Sn1": {"Vzz_1e21_V_per_m2": -33.9, "asymmetry": 0.34}, "Sn2": {"Vzz_1e21_V_per_m2": -4.75, "asymmetry": 0.39}, "Sn3": {"Vzz_1e21_V_per_m2": -13.5, "asymmetry": 0.69}}}, "structure": {"cell": {"a": 16.286, "b": 4.746, "c": 11.074, "beta": 130.02}, "sites": [["Ca", "2a", 0, 0, 0], ["Ca", "4i", 0.0887, 0, 0.4123], ["Ca", "4i", 0.1934, 0, 0.8208], ["Al", "4i", 0.349, 0, 0.6974], ["Sn", "2d", 0, 0.5, 0.5], ["Sn", "4i", 0.2553, 0, 0.3387], ["Sn", "4i", 0.4365, 0, 0.1471]], "relaxed_in": "r²SCAN", "starting_structure": "a calculated one from the Alexandria database"}, "ground_state": {"method": "r²SCAN", "program": "dft", "energy_above_hull_meV_per_atom": 73, "magnetic_order": "none"}, "notes_on_the_results": {"notes": ["By Löwdin's projections, Al's p orbital along the axis of Vzz holds 0.65 electrons, and the two across it 0.74 each on average. These counts move charge from anions to cations, so they compare only between sites with like neighbours, and to about 0.03 electron. In our tests an imbalance of under 0.2 electron followed the gradient poorly.", "At Ca1, Ca2, Ca3, Sn1, Sn2 and Sn3, a coarser mesh of k-points may change the gradient by up to a quarter, or by 0.04 × 10²¹ V/m² where it is small.", "The remaining notes are on the crystal's structure and ground state.", "The crystal's relaxation moved far from the starting structure."]}, "run_times": {"this_property": ["r²SCAN single point with electric field gradients, 2 runs (12 atoms): 12 s (300 k-points) and 23 s (648 k-points) on 16 vCPUs (AMD EPYC).", "r²SCAN single point (12 atoms, 300 k-points): 16 s on 16 vCPUs (AMD EPYC).", "Together these used 14 vCPU-minutes."]}}